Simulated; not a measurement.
{"formula": "SiP2O7", "space_group": "P6_3/m", "property": "point defect", "of": {"defect": "interstitial Si"}, "method": {"name": "r²SCAN supercell at one k-point, searched from several starting structures in PBEsol, corrected for its size, and set against HSE06's band edges", "program": "VASP 6.6.1, with our DFT code for the band edges and the permittivity, and pydefect 0.10.1 for the correction"}, "notes": ["Charges from +4 to −4 were calculated, in a supercell of 80 atoms whose images lie 9.4 Å apart. There, at one mean-value k-point, away from Γ, VASP relaxed 29 defect structures with PBEsol, and then, with r²SCAN, the best at each charge that the defect held. A relaxation stops, often at its first step in the second functional, once it is predicted to gain under 4 meV more in the first or 8 meV in the second, and that gain is counted. One that runs out of steps may have up to 50 meV left. The size correction (after Kumagai and Oba) uses a static permittivity of 5.6 to 6.1 by axis.", "Each charge's spin was chosen at a k-point that splits degenerate levels, and in PBEsol unless another came close there, so a higher one may be the true one. Only its likeliest places were calculated, so a lower one may have been missed. Only the nearest neighbours are listed, so longer bonds may be left out.", "The remaining notes are on the crystal's structure and ground state.", "A real form can lie above another if it is made at high pressure or temperature. DFT can also misrank two forms, as r²SCAN puts rutile above anatase, and hcp Co above bcc.", "The gap in r²SCAN is typically 20 to 30% too narrow, by our tests."], "caution": "Some of these results are doubtful; see the notes after them.", "structure": {"cell": {"a": 4.718, "c": 12.032}, "sites": [["Si", "2b", 0, 0, 0], ["P", "4f", "1/3", "2/3", 0.12], ["O", "2c", "1/3", "2/3", 0.25], ["O", "12i", 0.0637, 0.3298, 0.086]], "relaxed_in": "r²SCAN", "starting_structure": "a measured one from the Crystallography Open Database"}, "values": {"stable_charges": null, "transition_levels": null, "formation_energy_with_fermi_level_at_valence_band_top_eV": null, "formation_energy_with_fermi_level_in_mid_gap_eV": null}, "ground_state": {"method": "r²SCAN", "program": "our DFT code", "energy_above_hull_meV_per_atom": 6, "magnetic_order": "none"}, "notes_on_the_results": {"notes": ["The band edges are HSE06's, by our DFT code, 8.2 eV apart. Aligned by the mean electrostatic potential, HSE06's valence-band top lies 0.90 eV below r²SCAN's, and its conduction-band bottom 0.32 eV above r²SCAN's, whose gap is 6.96 eV with the supercell's settings. Unless it is said below, a deep level stays put while those edges move, so its depth changes by that edge's shift.", "The defect's levels aren't settled, since at a charge of −2, −3 and −4 the whole cell rearranged. Started from the same rearrangement, the perfect supercell gains nothing that matters in PBEsol, so the rearrangement is the defect's own, and reaches too far for this cell.", "The study goes on without counting those runs of the defect, so none of the numbers below is settled. That leaves no calculated state at a charge of −3 and −4, though one there may be stable. It may lie far lower, so any formation energy below may be far too high, and any charge beyond those that were calculated is a guess. As the Fermi level rises through the gap, the defect's charge goes from +4 to +2, then 0, then −1, then −2. (+4/+2) lies 1.49 eV above the valence-band top and 6.70 eV below the conduction-band bottom. It takes more than one electron at once (negative U), and there the charge +3 lies 0.67 eV higher. (+2/0) lies 4.08 eV above the valence-band top and 4.10 eV below the conduction-band bottom. It takes more than one electron at once (negative U), and there the charge +1 lies 0.22 eV higher. (0/−1) lies 5.76 eV above the valence-band top and 2.43 eV below the conduction-band bottom. (−1/−2) lies 7.96 eV above the valence-band top and 0.23 eV below the conduction-band bottom.", "At a charge of +2, it has 3 O at 1.88 Å. At a charge of +4, it has 6 O at 1.86 Å, and 12 O atoms have moved 0.6 to 0.8 Å off their sites. At a charge of 0, it has 1 O at 1.64 Å, and one O atom has moved 1.1 Å away from it. At a charge of −1, with one unpaired electron and 62% of the atoms' spin on one Si, it has 1 O at 1.73 Å, and one O atom has moved 0.9 Å away from it. At a charge of −2, it has 1 O at 1.89 Å, and one O atom has moved 0.9 Å away from it.", "Formation energy, not settled: 7.57 eV with the Fermi level in mid-gap (−3.57 eV at the valence-band top and 4.91 eV at the conduction-band bottom), under the conditions of growth that favour the defect most, with a chemical potential, counted from the element at 0 K, of −3.06 eV for Si, in equilibrium with elemental P and solid Si₅O(PO₄)₆ from the Materials Project. Under the conditions that favour it least, it costs 4.92 eV more. Where the energy is below zero, the defect would form until it had moved the Fermi level.", "At a charge of +1 the defect can capture a hole from the valence-band top, which frees 4.30 eV. Its luminescence isn't settled, since its levels aren't, so these numbers are only for information. The atoms then rearrange, by 17.3 amu^½ Å in mass-weighted distance, and give 1.94 eV to phonons, so the emission peaks at 2.36 eV. Of that relaxation, 0.42 eV is the correction for the cell's size, mostly for the ions' polarisation beyond it. The motion and its forces are only those within the cell. An atom moves by 1.5 Å or more, so that distance is too long if a like site lies nearer. By the forces that set off that motion, the phonons' mean energy is 54 meV, and so the Huang–Rhys factor is 36. That makes the band 0.76 eV wide at half its height in the cold, and 0.86 eV at 300 K. The two states' parabolas cross 0.72 eV up, which is the classical barrier to capture without light. Any error in HSE06's gap passes into these energies. This capture is at the level (+2/+1), 4.30 eV above the valence-band top and 3.88 eV below the conduction-band bottom. That isn't among the levels above, since the state at a charge of +1 misses being stable by 0.22 eV where it comes nearest. In that state, with one unpaired electron and 69% of the atoms' spin on one Si, it has 2 O at 2.01 to 2.24 Å.", "At a charge of 0, −2, −3 and −4 at least one starting structure didn't settle, or rearranged the whole cell, and is left out. That near the conduction-band bottom, and at so high a charge, (−1/−2) may not lie in the gap at all, given the error of the correction for the cell's size.", "These further numbers aren't settled. States at a charge of −2, −3 and −4 aren't counted, since the whole cell rearranged. If they are counted, then by r²SCAN's own states, at +4, +3, +2, +1, 0, −1, −2, −3 and −4, (−1/−2) lies 1.76 eV below the conduction-band bottom, (−2/−4) lies 1.41 eV below the conduction-band bottom and the uncounted state at a charge of −3 misses being stable by 1.00 eV.", "The remaining notes are on the crystal's structure and ground state.", "The crystal's relaxation began in space group P6_3 with 20 atoms in the primitive cell, and ended within 0.03 Å of the higher symmetry of space group P6_3/m.", "The crystal lies 6 meV per atom above another structure of this formula, a measured one (COD 8103663) in space group P2_1/c."], "on_the_method": {"known_error": "This sort of defect wasn't checked systematically, but donors' levels deeper than 0.1 eV were 0.4 eV from measured ones on average, and anion vacancies' 0.6 eV; formation energies were 0.5 eV off for Schottky and Frenkel pairs, nearly all in halides, and a like calculation of neutral oxygen vacancies was 0.8 eV off."}}, "run_times": {"this_property": ["Our DFT code, r²SCAN single point (20 atoms, 50 k-points): 8 s on 4 vCPUs (AMD EPYC).", "Our DFT code, HSE06 single point with band energies (20 atoms, 32 k-points, bands at 1 k-point): 27 s on 16 vCPUs (AMD EPYC).", "Our DFT code, r²SCAN single point with band energies (20 atoms, 108 k-points, bands at 4 k-points): 10 s on 4 vCPUs (AMD EPYC).", "Our DFT code, r²SCAN DFPT Γ-point phonons, permittivity and Born charges with their ground state (20 atoms, 50 k-points, further k-points of its own for the field's response): 24 s on 16 vCPUs (AMD EPYC).", "pydefect, finite-size charge corrections, 37 runs: 2 to 4 s each on 4 vCPUs (AMD EPYC), summing to 1.7 min.", "Its runs, timed or not, include those on the perfect crystal, and any on an element, but not those behind its hull of competing phases."]}}